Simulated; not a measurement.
{"formula": "Ba2GeS4", "space_group": "Pnma", "property": "surface energy and band edges", "of": {"face": "(1 0 1)", "termination": "2 S, with Ba at 0.12 Å, S at 0.48 Å and Ge at 1.23 Å beneath it as cut"}, "method": {"name": "r²SCAN+rVV10 on a slab, with HSE06 for the band edges that are marked so", "program": "dft", "known_error": "In our tests on ten faces, ionisation energies were on average 0.4 eV off in HSE06 and 0.8 in r²SCAN, and up to 1.1 and 1.7 too low (MgO), and seven faces' affinities 0.3 and 0.4 eV off on average, and up to 0.9 and 1.2; the surface energy is untested."}, "notes": ["The band edges are the crystal's own, and leave out the face's states in the gap.", "The cut breaks 17.3 Ba–S (3.26 to 3.55 Å) bonds per nm², for the two new faces together.", "The slab is bare and stoichiometric. A learned potential (PET-OMat) chose its cut and starting positions, from which r²SCAN+rVV10 relaxed it, with its middle held. A reconstruction may have been missed.", "The remaining notes are on the crystal's structure and ground state.", "A real form can lie above another if it is made at high pressure or temperature. DFT can also misrank two forms, as r²SCAN puts rutile above anatase, and hcp Co above bcc.", "The gap in r²SCAN+rVV10 is typically 20 to 30% too narrow, by our tests."], "values": {"surface_energy_J_per_m2": 0.58, "ionisation_energy_eV": 5.13, "electron_affinity_eV": 2.39, "ionisation_energy_hse06_eV": 5.47, "electron_affinity_hse06_eV": 2.11, "gap_at_face_eV": 2.25, "filled_surface_states_above_valence_top_eV": 0.48, "tensile_surface_stress_averaged_over_directions_N_per_m": 0.3, "outer_atoms_move_out_from_slab_middle_A": {"S": -0.02}}, "structure": {"cell": {"a": 8.963, "b": 6.831, "c": 12.279}, "sites": [["Ba", "4c", 0.0186, 0.25, 0.1704], ["Ba", "4c", 0.3738, 0.25, 0.9179], ["Ge", "4c", 0.2725, 0.25, 0.5754], ["S", "4c", 0.0161, 0.25, 0.9048], ["S", "4c", 0.1877, 0.25, 0.4062], ["S", "8d", 0.1743, 0.5131, 0.6471]], "relaxed_in": "r²SCAN+rVV10", "starting_structure": "a measured one from the Crystallography Open Database", "slab": {"atoms": 84, "thickness_A": 21.7, "surface_cell": {"a": 6.83, "b": 15.2, "gamma": 90.0}}}, "ground_state": {"method": "r²SCAN+rVV10", "program": "dft", "energy_above_hull_meV_per_atom": 15, "magnetic_order": "none"}, "notes_on_the_results": {"notes": ["The remaining notes are on the crystal's structure and ground state.", "The crystal lies 15 meV per atom above another structure of this formula, one built by analogy with a form of Sr₂GeS₄, in space group P2_1/m."]}, "run_times": {"this_property": ["The learned potential PET-OMat, first guess at the structure, which DFT may not use (28 atoms): 8 s on 4 vCPUs (Intel Xeon).", "The learned potential PET-OMat, screening and relaxations of candidate slabs, 4 runs: from 2.2 min (at most 128 atoms, 1 face) to 11 min (at most 128 atoms, 12 faces) on 16 vCPUs, summing to 19 min.", "r²SCAN+rVV10 relaxation in a fixed cell, 6 runs (cell with vacuum): from 28 s (28 atoms, 6 k-points, 5 steps) to 91 s (84 atoms, 6 k-points, 7 steps) on 16 vCPUs (AMD EPYC), summing to 5.6 min.", "r²SCAN+rVV10 single point, 5 runs (28 atoms): from 27 s (18 k-points) to 52 s (9 k-points, cell with vacuum) on 4 vCPUs (AMD EPYC), summing to 2.8 min.", "r²SCAN+rVV10 single point, 7 runs (cell with vacuum): from 18 s (56 atoms, 2 k-points) to 56 s (84 atoms, 6 k-points) on 16 vCPUs (AMD EPYC), summing to 3.8 min.", "r²SCAN+rVV10 single point with band energies, 3 runs (cell with vacuum): from 1.8 min (84 atoms, 6 k-points, bands at 14 k-points) to 2.1 min (56 atoms, 9 k-points, bands at 16 k-points) on 16 vCPUs, summing to 5.9 min.", "r²SCAN+rVV10 single point with band energies, 2 runs (28 atoms, bands at 1 k-point): 22 s (12 k-points) and 31 s (18 k-points) on 4 vCPUs (AMD EPYC).", "HSE06 single point with band energies (28 atoms, 18 k-points, bands at 1 k-point): 38 s on 32 vCPUs (AMD EPYC).", "HSE06 single point, 2 runs (cell with vacuum): 9.3 min (28 atoms, 4 k-points) and 24 min (56 atoms, 2 k-points) on 16 vCPUs (AMD EPYC).", "HSE06 single point (56 atoms, 2 k-points, cell with vacuum): 17 min on 32 vCPUs (AMD EPYC).", "Together these used 28 vCPU-hours.", "These runs were for 3 cuts of its faces together."]}}